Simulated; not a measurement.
{"formula": "ZnCl2", "space_group": "Pna2_1", "property": "electronic permittivity and Born charges", "method": {"name": "HSE06 perturbation theory, with the ions held, on the structure from r²SCAN+rVV10", "program": "dft", "known_error": "In our tests of HSE06 on 19 crystals without moments, the electronic permittivity was typically 2% from the measured one, and at worst 35% too low."}, "notes": ["The indices and the reflectance, at normal incidence, hold well below the gap and above the vibrations, and the polarisability is by Clausius and Mossotti's relation. A single permittivity is a mean over directions, and the single index and the reflectance follow from the mean electronic permittivity. The principal indices are listed lowest first, and the birefringence is their spread.", "Tensors have x along a and y in the plane of a and b, and a Born tensor is that of the atom at its site's listed position, with a row for each direction of the field. An element's sites are numbered in the structure's order.", "The structure's stability wasn't tested in HSE06.", "The remaining notes are on the crystal's structure and ground state.", "The gap of a halide in r²SCAN+rVV10 is typically 25 to 35% too narrow, by our tests."], "caution": "Some of these results are doubtful; see the notes after them.", "values": {"electronic_permittivity": 2.9, "refractive_index": 1.7, "principal_refractive_indices": [1.69, 1.706, 1.709], "birefringence": 0.019, "reflectance_below_the_gap": 0.067, "electronic_polarisability_Å3_per_formula_unit": 6.7, "electronic_permittivity_tensor": [[2.91, 0, 0], [0, 2.86, 0], [0, 0, 2.92]], "born_charges_e": [{"site": "Zn", "mean": 2.0, "tensor": [[2.04, -0.22, -0.05], [0.13, 1.9, -0.21], [0.1, 0.19, 2.05]]}, {"site": "Cl1", "mean": -1.0, "tensor": [[-0.63, -0.17, 0.15], [-0.26, -0.96, 0.35], [0.17, 0.33, -1.41]]}, {"site": "Cl2", "mean": -1.0, "tensor": [[-1.41, 0.38, -0.08], [0.41, -0.94, -0.13], [-0.05, -0.13, -0.64]]}]}, "measured": ["Measured on ZnCl2 (α, I-42d): refractive index 1.713 (at 589 nm, higher of two principal indices).", "Measured on ZnCl2 (uniaxial): refractive index 1.687 (at 589 nm, single value).", "Measured on ZnCl2 (phase not stated): refractive index 1.681 (at 589 nm)."], "structure": {"cell": {"a": 6.367, "b": 7.518, "c": 6.055}, "sites": [["Zn", "4a", 0.0839, 0.125, 0], ["Cl", "4a", 0.0751, 0.1259, 0.3755], ["Cl", "4a", 0.0807, 0.6268, 0.3744]], "relaxed_in": "r²SCAN+rVV10", "starting_structure": "a calculated one from the Materials Project"}, "ground_state": {"method": "r²SCAN+rVV10", "program": "dft", "energy_above_hull_meV_per_atom": 0, "magnetic_order": "none"}, "notes_on_the_results": {"notes": ["Those differ slightly, which adds to the error of any difference between the runs, and can by itself fail a check.", "The field's k-mesh was a little too coarse. So HSE06's response is corrected by two thirds of the change that r²SCAN shows from that mesh to a converged one, since HSE06's electronic permittivity changed by about that share in our tests. Uncorrected, the mean electronic permittivity is 2.87."]}, "run_times": {"this_property": ["HSE06 single point (12 atoms, 8 k-points): 17 s on 16 vCPUs (Intel Xeon).", "HSE06 DFPT permittivity and Born charges with their ground state (12 atoms, 8 k-points): 7.8 min on 16 vCPUs (Intel Xeon).", "r²SCAN DFPT permittivity and Born charges with their ground state (12 atoms, 8 k-points): 88 s on 4 vCPUs (Intel Xeon).", "r²SCAN DFPT permittivity and Born charges with their ground state (12 atoms, 36 k-points, further k-points of its own for the field's response): 17 s on 16 vCPUs (Intel Xeon).", "Together these used 2.3 vCPU-hours."]}}